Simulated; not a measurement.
{"subject": "Segregation of Mg in place of Co to the coincidence interface of Si-terminated CoSi2(111) with β-Si3N4(0001)", "series": ["Guests in place of Co at the coincidence interface of Si-terminated CoSi2(111) with β-Si3N4(0001), in which the guest changes", "Mg in place of Co at the interfaces of CoSi2 (fluorite), in which the other material or the faces that meet changes"], "method": "Plane-wave PAW r²SCAN, at a cutoff of 510 eV, with no spin–orbit coupling, zero-point energy or entropy. The periodic cell has 116 sites and one guest for every 0.49 nm² of the interface, 7.5 Å from its images. Its size is fixed, and its second interface, whose atoms are held, is 15.3 Å away across the CoSi2. The learned potential PET-MAD proposed forms at the interface from 24 starts. r²SCAN relaxed 2 of those forms, mostly the likeliest to be lowest. The perfect crystal, in a cell of 96 sites, was searched likewise. Throughout, the perfect crystal included, the guest replaces one Co atom. It may prefer another sort of site, which isn't compared here. A guest beside a vacancy wasn't tried, and a large one may lie lower there. Nor was it tried on the sites of the Si3N4 or inside that, where it may lie lower. Relaxations ran to 0.015 eV/Å, looser than the program's default, on 6 k-points with a Gaussian smearing of 0.25 eV. Each energy is a single point on 42 k-points, at a smearing of 0.15 eV, with a search for lower electronic states, extrapolated to no smearing. In those the program solves a few k-points and interpolates to the rest, which isn't its default, and the search's trials take a coarser mesh. The other cells' meshes are about as dense. The other methods are such single points on r²SCAN's lowest structures, scaled to their own volume of CoSi2: PBEsol (480 eV, lengths × 0.9993) and RPBE (480 eV, lengths × 1.0144). Neighbours are an element's atoms up to 1.25 times as far as its nearest. A segregation energy is a form's energy less that of the guest's lowest form in the perfect crystal, so a negative one means that the interface binds it. Whether the guest would dissolve or precipitate isn't tested.", "known_errors": "In our tests on 6 cases at interfaces, twice the area moved the lowest segregation energy by 0.04 eV on average (8% of the mean size, and at most 0.11 eV), and the change in the work of separation by 0.07 eV on average (8% of the mean size, and at most 0.18 eV). Harder searches on other potentials found a form over 0.05 eV lower, in the bulk or at the interface, in none of 20 random cases, and on the faces in 4 of 20. None of those tests had a compound wire or SiO2. ", "lab_check": "Too few measurements could be compared to pass or fail our segregation energies at interfaces. Against the only one, a loosely measured enthalpy at Al's interface with Al₂O₃, r²SCAN bound the guest too weakly, by 57% of the measured size.", "clean_interface": {"method": "r²SCAN", "surface_cells_of_wire_and_partner": [4, 1], "angle_between_their_shortest_lattice_vectors_deg": 0.0, "wire_strain_percent": 0, "partner_principal_strains_percent": [-1.2, -1.2], "wire_thickness_A": 15.3, "partner_thickness_A": 11.9, "wire_atoms_in_a_full_layer": 12, "wire_atoms_added_at_the_interface": 0, "wires_outer_layers": [{"atoms": 12, "spacing_from_the_partners_first_layer_A": 2.38}], "pairs_across_the_interface": {"Co-N": {"shortest_A": 2.93}, "Co-Si": {"shortest_A": 2.3, "within_2.84_A": {"pairs_per_nm2": 6.1, "mean_A": 2.3}}, "Si-N": {"shortest_A": 1.77, "within_2.18_A": {"pairs_per_nm2": 8.2, "mean_A": 1.8}}, "Si-Si": {"shortest_A": 2.6, "within_2.66_A": {"pairs_per_nm2": 6.1, "mean_A": 2.6}}}, "a_layer_of_the_wire": "It has 3 planes, over which its values are means. The outermost plane is 1.64 Å from the partner's first layer.", "work_of_separation_J_m2": 3.08, "work_of_parting_one_layer_within_the_wire_J_m2": 3.13, "found_by": "learned potentials' searches over translations and the number of the wire's formula units, with the lowest forms relaxed in r²SCAN. The orientation and termination were chosen, and the interface was kept sharp."}, "doubts": ["Some of these results are doubtful; see the notes after them."], "in_the_perfect_crystal": [{"form": "off its site, with one Co site left empty 2.6 Å away", "r²SCAN": {"site_without_the_guest": {"neighbours": "8 Si at a mean 2.30 Å", "Voronoi_volume_A3": 10.6}, "guest_off_that_site_A": 2.64, "guest_to_neighbours_A": {"Si": [2.48, 2.48, 2.48, 2.48, 2.48, 2.49, 2.49, 2.49], "Co": [2.59, 2.59, 2.59, 2.6, 2.63]}, "guest_Voronoi_volume_A3": 11.3, "largest_move_of_the_host_A": 0.2, "guest_Bader_charge_e": 1.63}}], "at_the_interface": [{"form": "off its site, on the plane, with one Co site (the roomiest) left empty 1.6 Å away", "such_places_per_nm2": 2.04, "r²SCAN": {"site_without_the_guest": {"neighbours": "7 Si at a mean 2.32 Å", "Voronoi_volume_A3": 12.5}, "guest_off_that_site_A": 1.64, "guest_to_neighbours_A": {"N": [2.25, 2.43, 2.44, 2.44], "Si": [2.58, 2.58, 2.58, 2.92, 2.93, 2.93, 3.08, 3.08, 3.08]}, "guest_Voronoi_volume_A3": 14.8, "largest_move_of_the_host_A": 0.3, "guest_Bader_charge_e": 1.68, "segregation_energy_eV": -2.12}}], "lowest_form": {"segregation_energy_eV": {"r²SCAN": -2.12, "PBEsol": -2.18, "RPBE": -1.9}, "agreement": "The methods agree on the sign. In r²SCAN, PBEsol and RPBE the interface binds the guest. They span 0.28 eV, or 13% of the largest."}, "cohesion": {"method": "The cell is parted between its two materials by 13 Å of vacuum, with a dipole correction, and relaxed. The change in the work of separation is the guest's energy on the faces less that in its lowest form at the interface (Rice and Wang's measure), so a positive one strengthens it and a negative one embrittles it. This is ideal brittle parting, with no plasticity, and it matters only as far as the guest gathers there. r²SCAN relaxed 4 of the potential's forms on the faces. The two materials stay joined at the cell's second interface.", "lab_check": "This sort missed its lab check, of the sign of a guest's effect on adhesion. With the guest in the lowest form that counted on either face, r²SCAN (in some cases r²SCAN+rVV10) had the right sign in 12 of 13 cases where it lowers a measured adhesion, and in 6 of 11 where it raises one (3 of 11 before we found values on oxides' faces unsound, and stopped counting them). With the guest kept on the wire's face those were 9 of 13 and 9 of 11. Most of the measurements are loose, and a bare face can be far more reactive than a real one.", "doubts": ["Some of these results are doubtful; see the notes after them."], "with_the_guest_on_the_face_of_the_wire": {"form": "1.2 Å beyond the outermost plane of the face of CoSi2, with one Co site left empty 1.8 Å away", "r²SCAN": {"site_without_the_guest": {"neighbours": "7 Si at a mean 2.29 Å"}, "guest_off_that_site_A": 1.83, "guest_to_neighbours_A": {"Si": [2.59, 2.59, 2.59]}, "largest_move_of_the_host_A": 0.15, "guest_Bader_charge_e": 1.37, "change_in_work_function_eV": -1.49, "segregation_energy_eV": -2.63}, "change_in_work_of_separation_eV_per_guest": {"r²SCAN": -0.51, "PBEsol": -0.41, "RPBE": -0.55}, "at_this_coverage": {"r²SCAN": {"J_m2": -0.17, "percent_of_the_clean_work": -5.4}}, "agreement": "The methods agree on the sign. In r²SCAN, PBEsol and RPBE it lowers the work of this parting, which isn't the easiest. They span 0.14 eV, or 25% of the largest."}, "with_the_guest_on_the_face_of_the_other_material": {"form": "0.5 Å beyond the outermost plane of the face of Si3N4, with one Co site left empty on the other face", "r²SCAN": {"site_without_the_guest": {"neighbours": "7 Si at a mean 2.29 Å"}, "guest_to_neighbours_A": {"N": [2.16, 2.17, 2.35], "Si": [2.59, 2.61, 2.9]}, "largest_move_of_the_host_A": 0.57, "guest_Bader_charge_e": 1.65, "change_in_work_function_eV": -1.0}, "at_this_coverage": {"r²SCAN": {"J_m2": -0.38, "percent_of_the_clean_work": -12.4}}}, "notes_on_the_results": {"doubts": ["So its faces are metastable, and the value of a guest that disturbs them is unsure by up to about 0.8 eV.", "The bare Si3N4 is rough and soft. "]}}, "structure": {"about": "The lowest form at the interface, relaxed in r²SCAN, in Å, from the guest outwards. The interface is normal to z.", "cell": [[7.517, 0.0, 0.0], [-3.759, 6.51, 0.0], [3.759, -2.17, 27.273]], "atoms": "Mg 0.00 0.00 0.00; N 0.00 0.00 2.25; N 2.25 -0.22 0.89; N -1.32 -1.84 0.89; N -0.94 2.07 0.89; Si 2.26 -0.94 -0.79; Si -0.31 2.43 -0.79; Si -1.95 -1.49 -0.79; Si 1.57 -0.73 2.36; Si -1.42 -0.99 2.36; Si -0.15 1.73 2.36; Si -1.71 1.22 -2.25; Si -0.21 -2.09 -2.25; Si 1.92 0.87 -2.26; N 1.44 -2.43 2.29; N 1.38 2.47 2.29; N -2.83 -0.03 2.29; Co 1.71 -2.91 -1.44; Co 1.67 2.94 -1.44; Co -3.38 -0.02 -1.44; Si -3.63 0.38 0.76; Si 0.00 0.00 -3.91; Si -2.28 3.18 0.76; N -3.76 2.17 0.81; N 2.36 -0.23 3.79; N -1.38 -1.93 3.79; N -0.99 2.17 3.79; Si -3.76 2.17 -1.13; Si 3.76 -2.17 -2.37; Co 1.90 1.00 -4.51; Co -1.83 1.14 -4.51; Co -0.08 -2.16 -4.51; Si 1.38 -3.33 3.77; Si 2.19 2.87 3.77; Si -3.58 0.47 3.77; N 0.00 0.00 5.24; Si -3.68 -0.01 -3.80; Si -1.91 3.33 -3.80; Si 1.57 -0.68 5.27; Si -1.38 -1.02 5.27; Si -0.20 1.70 5.27; N -3.76 2.17 3.74; Si 0.05 2.17 -5.38; Si -1.91 -1.05 -5.38; Si 1.86 -1.13 -5.38; N 1.40 -2.39 5.23; N 1.37 2.42 5.23; N -2.78 -0.02 5.23; Si -5.38 2.95 0.76; Co 3.76 -2.17 -4.61; Si -3.76 2.17 -5.30; N 2.38 -0.23 6.72; N -1.40 -1.95 6.72; N -0.99 2.18 6.72; Si 1.88 1.07 -6.86; Si -1.87 1.09 -6.86; Si -0.02 -2.17 -6.86; Si -5.69 3.18 -3.80; Si 1.37 -3.32 6.70; Si 3.95 0.47 6.70; Co 0.00 2.16 -7.66; Co 1.86 -1.09 -7.66; Co -1.88 -1.08 -7.66; N -3.76 2.17 6.68; Si 3.75 -2.17 -6.90; N 0.00 0.00 8.18; Si 1.57 -0.69 8.19; Si -1.38 -1.01 8.19; Si -0.19 1.70 8.19; Si 0.00 0.00 -8.44; N 1.40 -2.40 8.16; N 1.37 2.42 8.16; N -2.78 -0.02 8.16; Co -3.76 2.17 -7.60; Si -1.89 3.25 -8.42; Si -3.76 0.00 -8.42; Si 5.94 -3.66 6.70; N 2.36 -0.24 9.65; N -1.39 -1.92 9.65; N -0.97 2.17 9.65; Si -1.87 -1.11 -9.95; Si -0.03 2.17 -9.95; Si 1.89 -1.06 -9.95; Si 1.38 -3.36 9.61; Si 3.91 0.48 9.61; N -3.76 2.17 9.61; Si -5.64 3.25 -8.42; Co 0.00 0.00 -10.75; Si -3.76 2.17 -9.92; N 0.00 0.00 11.16; Si 1.65 -0.76 11.17; Si -1.49 -1.04 11.17; Si -0.16 1.81 11.17; Co -3.71 0.01 -10.73; Co -1.92 3.29 -10.73; N 1.41 -2.46 11.05; Si -1.84 1.12 -11.50; Si 1.89 1.03 -11.50; Si -0.06 -2.16 -11.50; Si 5.97 -3.63 9.61; N 4.68 0.01 11.05; Si 3.75 -2.17 -11.41; Co -5.65 3.21 -10.73; N 5.18 -4.05 11.05; Si 0.00 0.00 13.03; Si 0.00 0.00 -13.09; Si 1.78 -3.08 12.67; Si 3.95 0.00 12.67; Si -3.59 0.01 -12.99; Si -1.97 3.40 -12.99; Co 2.03 -0.86 13.43; Si 5.54 -3.43 12.67; Co -3.76 2.17 13.60; Co 3.49 -4.32 13.43; Si -5.72 3.11 -12.99; Co 5.75 -1.32 13.43"}, "notes_on_the_results": {"doubts": ["This cell is only 7.5 Å wide, so its energies depend on the coverage. "]}, "run_times": ["relaxations with the learned potential PET-MAD, which propose the guest's sites, 3 runs (96 to 116 atoms): 124 to 182 s each on 16 vCPUs (AMD EPYC).", "r²SCAN relaxation, 13 runs (96 to 116 atoms): 69 to 407 s each on 8 vCPUs (AMD EPYC, AMD EPYC 9755, Intel Xeon).", "r²SCAN single point, with a search for lower electronic states, in the DFT code, 4 runs (96 to 116 atoms): 477 to 978 s each on 8 vCPUs (AMD EPYC, AMD EPYC 9755).", "PBEsol stresses of the perfect crystal, for its lattice, in the DFT code (3 atoms): 6 s on 16 vCPUs (AMD EPYC).", "PBEsol single point, with a search for lower electronic states, in the DFT code, 6 runs (96 to 116 atoms): 223 to 1,189 s each on 8 vCPUs (AMD EPYC, Intel Xeon).", "RPBE stresses of the perfect crystal, for its lattice, in the DFT code (3 atoms): 6 s on 16 vCPUs (AMD EPYC).", "RPBE single point, with a search for lower electronic states, in the DFT code, 6 runs (96 to 116 atoms): 225 to 749 s each on 8 vCPUs (AMD EPYC, AMD EPYC 9755, Intel Xeon).", "r²SCAN single point, with a search for lower electronic states, in the DFT code (116 atoms): 40 s on one H200.", "r²SCAN single point, with a search for lower electronic states, in the DFT code (116 atoms): 45 s on one H100.", "r²SCAN single point, with a search for lower electronic states, in the DFT code (116 atoms): 489 s on 16 vCPUs (Intel Xeon).", "PBEsol single point, with a search for lower electronic states, in the DFT code (116 atoms): 23 s on one H200.", "RPBE single point, with a search for lower electronic states, in the DFT code (116 atoms): 22 s on one H200."]}